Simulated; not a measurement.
{"formula": "SrSe", "space_group": "Fm-3m", "property": "a first look at the phonon spectrum and its stability", "method": {"name": "harmonic phonons in a learned potential, starting from the crystal as relaxed in r²SCAN+rVV10", "program": "the learned potential PET-OMat", "settings": {"potential": "PET-OMat"}, "run_in": "PET-OMat", "by_quantity": ["standard entropy: PET-OMat, harmonic, on a structure that the potential relaxed and DFT didn't, at 298 K", "heat capacity: PET-OMat, harmonic, at constant volume, on a structure that the potential relaxed and DFT didn't, at 298 K", "highest phonon at Γ without LO–TO splitting: PET-OMat, harmonic, on a structure that the potential relaxed and DFT didn't"], "in_general": "The potential, and not DFT, relaxes the crystal. Force constants come from moving each atom in a supercell. A potential has no electric fields or spins, so the LO–TO splitting is missing. In PET-MAD, 14 of 217 non-magnetic crystals known at room temperature have imaginary modes, and nine in ten of the stable ones' entropies lie within 8% of measured ones (CRC Handbook; Robie and Hemingway, 1995). The potential gives the forces, and no DFT is run. Our own scripts relax the crystal, and find the force constants and frequencies at the calculated wavevectors. phonopy interpolates, and the scripts sum over its modes."}, "notes": ["Dispersion: every mode's frequency in cm⁻¹ along three lines from Γ, in the reciprocal axes of the conventional cell, up to the wave that doubles the primitive cell. A point with * is interpolated."], "values": {"has_no_imaginary_phonon_by_a_learned_potential": true, "lowest_optical_phonon_at_Γ_(negative_if_imaginary)_by_a_learned_potential_in_cm⁻¹": 127, "highest_phonon_at_Γ_without_the_LO_shift_by_a_learned_potential_in_cm⁻¹": 127, "lowest_phonon_among_the_waves_that_double_the_cell_(negative_if_imaginary)_by_a_learned_potential_in_cm⁻¹": 66, "most_imaginary_phonon_(negative_or_0_if_there_is_none)_by_a_learned_potential_in_cm⁻¹": 0, "top_of_the_phonon_spectrum_by_a_learned_potential_in_cm⁻¹": 187, "mean_phonon_frequency_by_a_learned_potential_in_cm⁻¹": 110, "ratio_of_the_lowest_phonon_gap's_upper_edge_to_its_lower_(1_if_there_is_no_gap)_by_a_learned_potential": 1, "zero-point_energy_by_a_learned_potential_in_meV_per_atom": 20.5, "vibrational_entropy_at_298_K_by_a_learned_potential_in_J/(K·mol_of_atoms)": 42.1, "harmonic_heat_capacity_at_298_K_by_a_learned_potential_in_J/(K·mol_of_atoms)": 24.3}, "structure": {"cell": {"a": 6.242}, "sites": [["Sr", "4a", 0, 0, 0], ["Se", "4b", 0.5, 0.5, 0.5]], "relaxed_in": "r²SCAN+rVV10", "starting_structure": "a measured one from the Crystallography Open Database"}, "notes_on_the_results": {"notes": ["Harmonic phonons in the learned potential PET-OMat, which learned PBE, from moving each atom in a supercell at least 21 Å across. The potential itself relaxed the crystal, to 31.30 Å³ per atom, and every value here is for that structure, which DFT didn't relax. The potential has no electric fields, so a polar insulator's LO–TO splitting is missing, and the top of its spectrum may be too low.", "Stability: no mode is imaginary at the wavevectors that were calculated, and the interpolation finds none between them, though it can miss a weak instability to a uniform strain.", "At Γ the optical modes are at 127 (×3) cm⁻¹. The whole spectrum's top is 187 cm⁻¹.", "On the zone's boundary, where a wave doubles the cell, the lowest mode at each point is 66 cm⁻¹ at X and 94 cm⁻¹ at L. The softest has 54% of its kinetic energy on Sr and 46% on Se, and moves the atoms mostly across the wavevector.", "The spectrum has no gap wider than 6 cm⁻¹.", "The mean frequency is 110 cm⁻¹. By element it is 107 for Sr and 114 for Se. At 298 K the root-mean-square displacement along one axis is 0.103 Å for Sr and 0.101 Å for Se.", "The zero-point energy is 20.5 meV per atom, and the vibrational free energy, with it, is −51 meV per atom at 298 K, −213 at 600 K and −487 at 1000 K. At 298 K the entropy is 42.1 and the heat capacity at constant volume 24.3 J/(K·mol of atoms), which is 97% of 3R. These leave out anharmonicity, thermal expansion and any part of the electrons or spins.", "Along (ζ, 0, 0), ζ = 0: 0 (×3), 127 (×3); ζ = 1/4*: 32 (×2), 55, 130 (×2), 162; ζ = 1/2: 49 (×2), 102, 130 (×2), 156; ζ = 3/4*: 61 (×2), 117, 130 (×2), 131; ζ = 1: 66 (×2), 101, 131 (×2), 138.", "Along (ζ, ζ, 0), ζ = 0: as above; ζ = 1/4: 40, 52, 71, 123, 129, 183; ζ = 1/2: 73, 91, 110, 122, 133, 152; ζ = 3/4: 80, 94, 101, 123, 137, 138; ζ = 1: 66 (×2), 101, 131 (×2), 138.", "Along (ζ, ζ, ζ), ζ = 0: as above; ζ = 1/8*: 32 (×2), 44, 127 (×2), 164; ζ = 1/4*: 59 (×2), 82, 124 (×2), 187; ζ = 3/8*: 81 (×2), 116 (×2), 122, 170; ζ = 1/2: 94 (×2), 108 (×2), 140, 160."]}, "run_times": {"this_calculation": ["The learned potential PET-OMat, relaxation, and finite-displacement phonons in a supercell (256 atoms, 12 displacements): 16 s on 4 vCPUs (AMD EPYC).", "phonopy, phonon spectrum and thermal properties from given force constants (2 atoms): 2 s on 4 vCPUs (Intel Xeon).", "phonopy, phonon dispersion from given force constants (2 atoms): 1 s on 4 vCPUs (Intel Xeon).", "Together these used 76 vCPU-seconds."]}}